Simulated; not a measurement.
{"formula": "TiVAs2", "space_group": "P-3m1", "property": "magnetic ground state among collinear orders", "method": {"name": "r²SCAN", "program": "dft", "known_error": "On metals of V to Ni other than oxides and halides in our tests, it told rightly whether a magnet has a net moment or is an antiferromagnet in 82 of 96, made strong magnets' net moments 14% too large on average, and gave moments to 13 of 22 that have no magnetic order. Its competing phases and elements may have used any of our builds. Put on one zero, their energies agreed within 0.13 meV per atom in nine of ten, but about one magnetic run in fifty ended in another state."}, "notes": ["The moments are spins alone, and a site's is that within a sphere whose radius is about 0.4 of its atom's shortest bond.", "Plain r²SCAN's moments in the antiferromagnetic metals that we tested were about right where the measured ones are large, but 1 to 2 μB too high where those are about 2 μB or less. Plain r²SCAN also gives moments, small or large, to many metals that have no magnetic order."], "caution": "Some of these results are doubtful; see the notes after them.", "structure": {"cell": {"a": 3.62, "c": 6.082}, "sites": [["Ti", "1a", 0, 0, 0], ["V", "1b", 0, 0, 0.5], ["As", "2d", "1/3", "2/3", 0.2526]], "relaxed_in": "r²SCAN", "starting_structure": "a calculated one from the Materials Project"}, "values": {"magnetic_order": "antiferromagnetic", "kind_of_order_is_decided_in_this_method": true, "net_moment_μB_per_formula_unit": 0.0, "site_moments_μB": {"V": [1.85, -1.85]}, "list_of_orders": [{"order": "spins opposed in 2/3 of the V–V pairs at 3.58 Å, all at 6.18 Å and 2/3 at 6.20 Å", "energy_meV_per_magnetic_atom": -103}, {"order": "the ground state's order (spins opposed in 2/3 of the V–V pairs at 3.58 Å, all at 6.18 Å and 1/3 at 6.20 Å)", "energy_meV_per_magnetic_atom": -102}, {"order": "spins opposed in 2/3 of the V–V pairs at 3.58 Å, none at 6.18 Å and 2/3 at 6.20 Å", "energy_meV_per_magnetic_atom": -77}, {"order": "spins opposed in 2/3 of the V–V pairs at 3.58 Å, none at 6.18 Å and 1/3 at 6.20 Å", "energy_meV_per_magnetic_atom": -58}, {"order": "parallel spins", "energy_meV_per_magnetic_atom": 0}]}, "ground_state": {"method": "r²SCAN", "program": "dft", "energy_above_hull_meV_per_atom": 6}, "notes_on_the_results": {"notes": ["By their coarse meshes of k-points, the list's energies can be several meV off.", "Spins are opposed in 2/3 of the V–V pairs at 3.62 Å.", "This is the lowest state found from seven collinear starts. The list's distances and energies, per V, are from rougher runs with fewer k-points, on the structure relaxed from parallel spins. With the two compared states relaxed and with the full k-points, this state lies 115 meV per V below parallel spins. The order that is lowest in the list ends 8.4 meV per V above this one. The list leaves out further states, from +11.5 up.", "By our own fit to the orders' energies, the V–V pairs at 3.58 Å favour opposed spins, yet this order has 1/3 of them parallel. So a non-collinear order, which this search leaves out, may be lower.", "In its magnetic order, a distortion strains the crystal by up to 0.2% and shifts atoms by up to 0.04 Å, which is averaged out in the structure that is given."]}}